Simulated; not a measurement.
{"formula": "Mg2Zn3Ga2", "space_group": "C2/m", "property": "orbital make-up of the electronic states", "method": {"name": "r²SCAN, with Löwdin's projections of the states", "program": "our DFT code", "known_error": "In our tests on 61 crystals, our DFT code and VASP agreed within 0.05 eV on a centre and 1 point on a share nine times in ten, but another choice of orbitals often changes a share by 10 to 60% of itself, and typically moves a centre by 0.1 eV, or by 0.3 for an early metal's d and 0.7 for a metal's p."}, "notes": ["Our DFT code projects the states on free atoms' orbitals, made orthogonal by Löwdin's method, and our own script averages over energy, so counts and shares are approximate.", "A shell's centre is the mean energy of the middle 80% of its filled states, over all its element's atoms, and its marks are the means around their 10% and 90% points. Its count includes its share of the bonds, so a formally empty shell has one too.", "In our tests against measurement (in arXiv:1505.05245 and arXiv:2007.11150), r²SCAN put the d states of Zn and Cd 1.6 to 3.2 eV too high.", "Energies are from the Fermi level, and states are counted down to −17 eV. A shell may have gaps between its marks, so its centre is a mean and needn't be a level. Weight in a distant band can pull a mark far out, and the centre too.", "Densities of states are of both spins, and are converged to about 5%, except beside narrow peaks and in dips. Those at the Fermi level are averaged over about 0.1 eV, so beside a steep edge they take in its tail."], "caution": "Some of these results are doubtful; see the notes after them.", "structure": {"cell": {"a": 9.36, "b": 4.114, "c": 6.461, "beta": 100.99}, "sites": [["Mg", "4i", 0.3869, 0, 0.6679], ["Zn", "2a", 0, 0, 0], ["Zn", "4i", 0.2994, 0, 0.1161], ["Ga", "4i", 0.0994, 0, 0.6663]], "relaxed_in": "r²SCAN", "starting_structure": "a calculated one from the Alexandria database"}, "values": {"filled_shells": {"Zn 3d": {"electrons_per_atom": 10.0, "centre_eV": -7.78, "lower_mark_eV": -8.2, "upper_mark_eV": -7.4}, "Ga 4s": {"electrons_per_atom": 1.5, "centre_eV": -6.81, "lower_mark_eV": -9.7, "upper_mark_eV": -2.0}, "Ga 4p": {"electrons_per_atom": 3.4, "centre_eV": -3.31, "lower_mark_eV": -7.3, "upper_mark_eV": -0.8}}, "states_at_the_fermi_level_per_eV_per_atom": 0.25, "mean_states_per_eV_per_atom_in_ranges_from_the_fermi_level": {"−1.5 to 0 eV": 0.31, "−0.3 to 0 eV": 0.27, "0 to 0.3 eV": 0.24, "0 to 1.5 eV": 0.28}, "shares_at_the_fermi_level_percent": {"Ga 4p": 39, "Ga 4s": 7, "Zn 3d": 1, "the rest": 53}, "states_at_the_fermi_level_per_eV_per_atom_of_its_element": {"Zn 3d": 0.008, "Ga 4s": 0.062, "Ga 4p": 0.34}}, "ground_state": {"method": "r²SCAN", "program": "our DFT code", "energy_above_hull_meV_per_atom": 84, "magnetic_order": "none"}, "notes_on_the_results": {"notes": ["Within 1.5 eV of the Fermi level the density of states, per eV and atom and averaged over about 0.1 eV, is highest (0.37) at the lower end of that range. Within 1.5 eV of the Fermi level it is lowest (0.24) at +0.05 eV.", "The rest of the states lies in shells that aren't named, such as most elements' outer s, or in no orbital, as between the atoms. At the Fermi level it is so large that the named shells are a poor description. Most metals' empty p shells aren't projected on, so their neighbours' counts and shares take in part of that weight."]}, "run_times": {"this_property": ["Our DFT code, r²SCAN single point with density of states (7 atoms, 600 k-points, 3,564-point k-mesh for the density of states): 30 s on 16 vCPUs (AMD EPYC)."]}}